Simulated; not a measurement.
{"formula": "K2CaCdAs2", "space_group": "P-4m2", "property": "effective masses", "method": {"name": "r²SCAN+rVV10 without spin–orbit coupling or phonons, as the bare bands' conductivity masses, averaged over each edge's carriers at 300 K", "program": "The DFT code and BoltzTraP2 26.3.1", "known_error": "In our tests against HSE06 with spin–orbit coupling, r²SCAN's mean masses were 8% off for the electrons of 12 semiconductors and 13% off for the holes of nine, which were mostly too light."}, "notes": ["A carrier's mass is the harmonic mean over directions.", "The distance to the next band is the least at one k-point, among the states within 0.1 eV of the edge.", "Spin–orbit coupling splits a degenerate valence top, and can make the holes' density-of-states mass lighter."], "caution": "The crystal's structure or ground state is in some doubt; see the notes after the results.", "structure": {"cell": {"a": 4.722, "c": 7.823}, "sites": [["K", "2g", 0, 0.5, 0.3606], ["Ca", "1a", 0, 0, 0], ["Cd", "1b", 0.5, 0.5, 0], ["As", "2g", 0, 0.5, 0.7934]], "relaxed_in": "r²SCAN+rVV10", "starting_structure": "a calculated one from the Open Quantum Materials Database"}, "values": {"electron_mass_mₑ": 0.16, "electron_masses_by_direction_mₑ": {"in the ab plane": 0.14, "along c": 0.19}, "electron_density_of_states_mass_mₑ": 0.15, "effective_density_of_conduction_states_at_300_K_per_cm3": 1.4e+18, "conduction_bottom_at": "Γ", "distance_to_the_next_conduction_band_eV": 1.24, "hole_mass_mₑ": 1.1, "hole_masses_by_direction_mₑ": {"in the ab plane": 0.76, "along c": 30}, "hole_density_of_states_mass_mₑ": 4.3, "effective_density_of_valence_states_at_300_K_per_cm3": 2.2e+20, "valence_top_at": "Z", "distance_to_the_next_valence_band_eV": 0.0}, "ground_state": {"method": "r²SCAN+rVV10", "program": "dft", "energy_above_hull_meV_per_atom": 0, "magnetic_order": "none"}, "notes_on_the_results": {"notes": ["Two bands meet at the valence top, to within 5 meV.", "The remaining notes are on the crystal's structure and ground state.", "At its size, the gap in r²SCAN+rVV10 is typically 20 to 40% too narrow, by our tests, and can be under half the real one."]}, "run_times": {"this_property": ["r²SCAN+rVV10 single point with band energies, 2 runs (6 atoms, 75 k-points): 10 s (bands at 1 k-point) and 18 s (bands at 40 k-points) on 4 vCPUs (Intel Xeon).", "r²SCAN+rVV10 single point with band energies, 5 runs (6 atoms, 75 k-points): from 9 s (bands at 162 k-points) to 14 s (bands at 247 k-points) on 16 vCPUs (Intel Xeon), summing to 53 s.", "BoltzTraP2, band interpolation and Boltzmann transport (6 atoms, 4 bands, 676 irreducible k-points): 18 s on 4 vCPUs (Intel Xeon).", "Together these used 17 vCPU-minutes."]}}